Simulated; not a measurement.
{"subject": "GaP with Ge on 1.56% of the P sites (3.9×10²⁰ cm⁻³)", "series": ["Dopants on 1.56% of the P sites of GaP (3.9×10²⁰ cm⁻³)", "Ge on P in GaP"], "host": {"name": "GaP", "space_group": "F-43m", "conventional_vectors_ang": {"a": [5.452, 0.0, 0.0], "b": [0.0, 5.452, 0.0], "c": [0.0, 0.0, 5.452]}, "about": "Its lattice was relaxed beforehand in our DFT code, with r²SCAN.", "conduction_edge_at": "0.86 of the way from Γ to X", "valence_edge_at": "Γ"}, "cell": {"about": "One neutral dopant in a periodic cell with the undoped lattice, so the dopants form an ordered array, all of them substitutional, with no pairs, clusters or compensating defects. It doesn't show whether so much can be dissolved, or how much of it would be active in a real sample. In particular, one neutral dopant can't form a negative DX centre by taking another's electron.", "formula": "Ga64P63Ge", "nearest_dopants_apart_ang": 15.4, "vectors_ang": [[0.0, 10.904, 10.904], [10.904, 0.0, 10.904], [10.904, 10.904, 0.0]]}, "structure": {"method": "r²SCAN in VASP 6.6.1 (our patched build), on a k-mesh of 3×3×3, through Γ, with our own optimiser. PBEsol first relaxed 6 starts with no symmetry in a cell of 64 atoms: the dopant on its site, with its neighbours moved out or in, with a bond broken in either of two ways, and shaken. r²SCAN then relaxed the lowest few there, each with the symmetry that it nearly had, and the best once more with no symmetry and a bond stretched. The lowest, and up to three others that might be lower at this concentration, were then relaxed in this cell. A form with less symmetry is taken only if it's lower by about 0.03 eV. In r²SCAN, a dopant whose valence differs from the replaced atom's began with a moment, and unless one is given lost it, or was lower without it. A hybrid's own relaxation, which wasn't run, might trap a carrier that this leaves free.", "site": "P site, beside 4 Ga", "point_group": "-43m", "keeps_the_site's_symmetry": true, "dopant's_move_ang": 0.0, "bonds_ang": ["Ga 2.390", "Ga 2.390", "Ga 2.390", "Ga 2.390"], "the_replaced_atom's_bonds_ang": ["Ga 2.361", "Ga 2.361", "Ga 2.361", "Ga 2.361"], "atoms_near_the_dopant_ang": ["Ge 0.000 0.000 0.000", "Ga 1.380 1.380 -1.380", "Ga -1.380 -1.380 -1.380", "Ga 1.380 -1.380 1.380", "Ga -1.380 1.380 1.380", "P 2.740 2.740 -0.008", "P -2.740 -2.740 -0.008", "P 2.740 -0.008 2.740", "P 0.008 -2.740 2.740", "P -2.740 -0.008 -2.740", "P 0.008 2.740 -2.740", "P -0.008 2.740 2.740", "P -2.740 0.008 2.740", "P -2.740 2.740 0.008", "P -0.008 -2.740 -2.740", "P 2.740 0.008 -2.740", "P 2.740 -2.740 0.008"]}, "lattice_strain": {"method": "r²SCAN in VASP 6.6.1 (our patched build): the doped cell's stress, less the undoped cell's and corrected for the plane waves' cutoff and the forces left on its atoms, over the host's stiffness. This is the strain that would free the cell, to first order, averaged over the dopant's orientations. It includes the free carriers' own effect. The bands below are at the undoped lattice, and the gap's further change is the undoped host's under this strain, in r²SCAN.", "known_error": "Against measured lattices, for 17 dopants in Si, Ge, diamond, GaAs, GaSb and two oxides, the median error in the strain over the dopants' density was 0.25 Å³, or 9%, with every sign right, which passed our check. In those oxides, Nb's in SrTiO₃ was 1% too large, and Sn's in In₂O₃ 37% too small. It has no layered host.", "mean_linear_strain_percent": 0.072, "linear_strain_over_the_dopants'_density_ang3": 1.86, "gap's_further_change_eV": 0.004}, "bands": {"method": "Each method is a self-consistent run in VASP 6.6.1 (our patched build) on the structure above, with a Gaussian smearing of 0.08 eV and no spin–orbit coupling. Our own script unfolds its orbitals by projecting them on the host's Bloch states. A doped cell's band edge is where most of the weight of the host's edge state has gone, so the dopant's own states may lie in the gap beyond it. Where the dopant splits degenerate states, an edge or valley is the mean of those that fold onto one k-point of the cell. Changes are from the same cell with no dopant, and an edge's own shift is against the mean potential at the cores of the host's atoms beyond the dopant's neighbours. A share on an atom is that of the weight within all the atoms' spheres. Carriers count as free where over half of their orbital (or 35%, if that gives a whole number of them) lies on the host's few states nearest the edge, or nearly all on its nearest dozen, and the edge itself holds some. Two filled orbitals that share one such state evenly count as one. The plane waves reach 430 eV, with the PAW files Ga_d_GW, Ge_d_GW and P_GW. The undoped host's Fermi surface for that many carriers comes from fine k-meshes of its primitive cell, in the same method, at 0 K, and gives the rigid bands' values. The unfolded band's shift and slope at 4 pairs of k-points then give the values with the dopant, and those with the same carriers in a uniform background in its place. Those points lie away from the array's Bragg planes, on HSE06's surface for the nearest of 0.5, 1, 2 or 3 carriers in the cell. An ordered array also slows an orbital just by mixing in the host's states that it folds nearby, as a random alloy wouldn't. So the slope is divided by that which the same mixture of up to 14 of the nearest would have in the rigid bands. The Fermi level and the edges keep the array's repulsion between those states, except among nearly level ones, whose mean is taken. The optical mass is ne²/ε₀ωp², with ωp unscreened, so a measured plasma edge lies lower by about √ε∞. It has no enhancement by phonons. None of these functionals has the carriers' dynamical screening, which narrows a real doped crystal's gap, and only the hybrid has part of their exchange. Levels are from the doped cell's valence edge, and their ranges are over the k-points that were run. The dopant's own are the states with over a quarter of their weight on it, within the energies that were looked at. For these levels, an edge that isn't well defined is taken as the undoped cell's, aligned by the potential at the cores, or, in a cell with no free carriers or partly filled band, as its lowest empty level, if that is higher.", "known_error": "The masses missed our check against measured plasma energies: for 10 pairs of host and dopant, HSE06's median error was 32%, and the meta-GGAs' 19 to 34%. In HSE06, Mo in In₂O₃ got no mass, and counts as a miss. P in Ge was within 1%, Sn in In₂O₃ about 10% too light, C in GaAs 45% too heavy, and Nb in SrTiO₃ 65% too light. Two labs' masses for Al in ZnO themselves differ by a factor of 1.8. The rise of the absorption edge, or of the Fermi level over the valence edge, missed our check: for 10 donors in oxides and GaN, HSE06's was always above the measured one, by a median of 0.24 eV, or 82%, and the meta-GGAs' by 0.23 to 0.29 eV. It had the right order in 39 of the 41 pairs of one lab's samples that differ by over 0.05 eV. The gap's narrowing by carriers missed our check: for Si in β-Ga₂O₃ and Zn in GaAs, HSE06 gave only about 12% of that inferred from measurements, and the meta-GGAs about 5%. Which of a dopant's carriers are bound, and its own levels, weren't checked against measurements, and one dopant in a cell can't be a mixture of charge states. Mo on 6.25% of In₂O₃'s In sites has no free electrons here in HSE06, though measured Mo-doped films have 2 to 5×10²⁰ cm⁻³. In our tests on F in ZnO and Al in Si, a cutoff of 620 eV with finer grids moved the meta-GGAs' change of gap, Fermi level and mass by at most 1%. For Al in 54 atoms of Si, a finer k-mesh moved HSE06's by 3%, 1% and under 1%. The array's shape matters. For 147 dopants in two shapes of cell, scaled to one concentration, r²SCAN's change of gap differed by a median of 0.012 eV (28% of it), and for one in ten by over 0.04 eV, or more than its own size. Between two shapes of cell, for 120 donors and acceptors in r²SCAN, the dopant's effect on the Fermi level differed by a median of 0.006 eV (2% of its depth), and for one in ten by over 0.04 eV (9%). Its effect on the mass differed by under 4% of the mass for nine in ten.", "r²SCAN, a meta-GGA": {"k_mesh": "3×3×3, through Γ", "spin": "It was started with a moment, and lost it.", "outcome": "Each dopant gives 1 free hole to the host's valence band, or 3.9×10²⁰ cm⁻³.", "undoped_gap_eV": 1.851, "gap_change_eV": -0.122, "conduction_edge": {"shift_eV": 0.023, "weight_kept_percent": 99, "on_the_dopant_percent": 0.2}, "valence_edge": {"shift_eV": 0.145, "weight_kept_percent": 79, "on_the_dopant_percent": 8.8, "split_between": [{"shift_eV": -0.308, "weight_percent": 21}, {"shift_eV": 0.145, "weight_percent": 78}]}, "next_valleys": [{"band": "conduction", "at": "L", "from_the_edge_when_undoped_eV": 0.184, "change_eV": 0.0}, {"band": "conduction", "at": "Γ", "from_the_edge_when_undoped_eV": 0.486, "change_eV": 0.007}], "free_holes": {"with_the_dopant": {"fermi_level_below_the_valence_edge_eV": 0.126, "fermi_level_below_the_conduction_edge_eV": 1.854, "optical_mass_in_electron_masses": 0.488, "unscreened_plasma_energy_eV": 1.04}, "undoped_in_a_uniform_background": {"gap_change_eV": 0.012, "fermi_level_below_the_valence_edge_eV": 0.137, "optical_mass_in_electron_masses": 0.433, "unscreened_plasma_energy_eV": 1.11}, "undoped_with_rigid_bands": {"fermi_level_below_the_valence_edge_eV": 0.137, "optical_mass_in_electron_masses": 0.432, "unscreened_plasma_energy_eV": 1.11, "states_at_the_fermi_level_per_eV_cm3": 4.3e+21}, "rigid_bands'_change_with_spin_orbit_coupling": {"fermi_level's_depth_eV": 0.026, "optical_mass_percent": 8}}, "band_at_the_fermi_surface": {"slope_over_the_undoped_band's": 0.88, "at_each_pair_of_k_points": [0.9, 0.88, 0.88, 0.88], "with_only_the_seven_nearest_put_down_to_the_array": 0.89, "with_the_array's_own_slowing": 0.75, "weight_kept_percent": 70, "on_the_dopant_percent": 9.9, "mostly_in_its_shell": "p", "on_the_replaced_atom_when_undoped_percent": 1.1}, "notes": ["The mass with the dopant is rough, and may change much with the cell, since the band keeps only 70% of its weight at the sampled k-points."]}, "TASK, a meta-GGA made for band gaps": {"k_mesh": "3×3×3, through Γ", "spin": "It was started with a moment, and lost it.", "outcome": "Each dopant gives 1 free hole to the host's valence band, or 3.9×10²⁰ cm⁻³.", "undoped_gap_eV": 2.368, "gap_change_eV": -0.139, "conduction_edge": {"shift_eV": 0.023, "weight_kept_percent": 99, "on_the_dopant_percent": 0.2}, "valence_edge": {"shift_eV": 0.162, "weight_kept_percent": 78, "on_the_dopant_percent": 9.4, "split_between": [{"shift_eV": -0.326, "weight_percent": 21}, {"shift_eV": 0.163, "weight_percent": 78}]}, "next_valleys": [{"band": "conduction", "at": "L", "from_the_edge_when_undoped_eV": 0.232, "change_eV": 0.0}, {"band": "conduction", "at": "Γ", "from_the_edge_when_undoped_eV": 0.797, "change_eV": -0.018}], "free_holes": {"with_the_dopant": {"fermi_level_below_the_valence_edge_eV": 0.131, "fermi_level_below_the_conduction_edge_eV": 2.359, "optical_mass_in_electron_masses": 0.478, "unscreened_plasma_energy_eV": 1.06}, "undoped_in_a_uniform_background": {"gap_change_eV": 0.012, "fermi_level_below_the_valence_edge_eV": 0.145, "optical_mass_in_electron_masses": 0.416, "unscreened_plasma_energy_eV": 1.13}, "undoped_with_rigid_bands": {"fermi_level_below_the_valence_edge_eV": 0.145, "optical_mass_in_electron_masses": 0.415, "unscreened_plasma_energy_eV": 1.13, "states_at_the_fermi_level_per_eV_cm3": 4e+21}}, "band_at_the_fermi_surface": {"slope_over_the_undoped_band's": 0.87, "at_each_pair_of_k_points": [0.88, 0.86, 0.87, 0.87], "with_only_the_seven_nearest_put_down_to_the_array": 0.88, "with_the_array's_own_slowing": 0.73, "weight_kept_percent": 68, "on_the_dopant_percent": 11.0, "mostly_in_its_shell": "p", "on_the_replaced_atom_when_undoped_percent": 1.2}, "notes": ["The mass with the dopant is rough, and may change much with the cell, since the band keeps only 68% of its weight at the sampled k-points."]}, "LAK, a meta-GGA made for gaps and bonding": {"k_mesh": "3×3×3, through Γ", "spin": "It was started with a moment, and lost it.", "outcome": "The dopant mixes so strongly with the host's valence band that its holes are neither clearly free nor clearly bound, so they are given no number, Fermi level or mass.", "undoped_gap_eV": 2.251, "conduction_edge": {"shift_eV": 0.023, "weight_kept_percent": 99, "on_the_dopant_percent": 0.3}, "valence_edge": {"note": "It isn't well defined, since the dopant spreads its weight over levels that lie well apart.", "split_between": [{"shift_eV": -0.27, "weight_percent": 26}, {"shift_eV": 0.171, "weight_percent": 73}]}, "next_valleys": [{"band": "conduction", "at": "L", "from_the_edge_when_undoped_eV": 0.229, "change_eV": 0.0}, {"band": "conduction", "at": "Γ", "from_the_edge_when_undoped_eV": 0.66, "change_eV": -0.004}], "valence_band_at_the_level_that_one_hole_for_each_dopant_would_reach": {"slope_over_the_undoped_band's": 0.84, "at_each_pair_of_k_points": [0.86, 0.83, 0.84, 0.84], "with_only_the_seven_nearest_put_down_to_the_array": 0.85, "with_the_array's_own_slowing": 0.68, "weight_kept_percent": 62, "on_the_dopant_percent": 12.0, "mostly_in_its_shell": "p", "on_the_replaced_atom_when_undoped_percent": 1.1}, "impurity_bands_in_the_gap": [{"mean_eV": 0.06, "range_eV": [0.01, 0.17], "filled_percent": 71, "on_the_dopant_percent": 13, "on_its_neighbours_percent": 13, "can_hold_electrons": 2}], "energies_looked_at_eV": [-1.0, 3.9]}, "no_result": {"HSE06": "It wasn't run in this cell."}, "agreement": "The methods that give one agree on the number of free carriers. At the undoped lattice the gap narrows in r²SCAN and TASK. Against the rigid bands', the optical mass rises in r²SCAN and TASK."}, "run_times": ["PBEsol relaxation of a doped cell in VASP, 6 runs (64 atoms): 172 to 451 s each on 8 vCPUs (AMD EPYC, Intel Xeon).", "r²SCAN relaxation of a doped cell in VASP, 4 runs (64 to 128 atoms): 655 to 7,602 s each on 32 vCPUs (AMD EPYC, Intel Xeon).", "r²SCAN bands of the doped cell in VASP, 2 runs (128 atoms): 3,449 to 10,789 s each on 32 vCPUs (AMD EPYC, Intel Xeon).", "r²SCAN bands of the undoped cell in VASP (128 atoms): 4,149 s on 32 vCPUs (AMD EPYC).", "r²SCAN bands of the undoped cell with carriers in a uniform background in VASP (128 atoms): 3,104 s on 32 vCPUs (AMD EPYC).", "TASK bands of the doped cell in VASP (128 atoms): 8,667 s on 32 vCPUs (AMD EPYC).", "TASK bands of the undoped cell in VASP (128 atoms): 7,103 s on 32 vCPUs (AMD EPYC).", "TASK bands of the undoped cell with carriers in a uniform background in VASP (128 atoms): 4,589 s on 32 vCPUs (AMD EPYC).", "LAK bands of the doped cell in VASP (128 atoms): 10,663 s on 32 vCPUs (AMD EPYC).", "LAK bands of the undoped cell in VASP (128 atoms): 3,531 s on 32 vCPUs (Intel Xeon).", "LAK bands of the undoped cell with carriers in a uniform background in VASP (128 atoms): 3,713 s on 32 vCPUs (AMD EPYC).", "r²SCAN stress of the doped cell in VASP (128 atoms): 10,279 s on 32 vCPUs (AMD EPYC).", "r²SCAN stress of the undoped cell in VASP (128 atoms): 3,200 s on 32 vCPUs (Intel Xeon)."]}